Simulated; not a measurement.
{"formula": "BaNi5Sb3", "space_group": "Cmcm", "property": "Mössbauer parameters", "of": {"nucleus": "121Sb"}, "method": {"name": "r²SCAN", "program": "dft", "known_error": "In our tests its isomer shifts missed 16 measured ones by 0.5 mm/s on average, and its quadrupole couplings missed 83 measured ones of various elements, three of them Sb's, by 10% in the median."}, "notes": ["The parameters are for atoms at rest. Velocities are for the γ ray of 37.13 keV. The coupling is eQVzz, for the ground level's tabulated quadrupole moment Q of −543 mb (Stone, IAEA, INDC(NDS)-0833, 2021). A site's number counts its element's sites in the structure's order.", "The isomer shift is against InSb, from the density at the nucleus by a straight line that is fitted to the measured shifts of 16 sites. In our tests that line put InSb itself at +0.47 mm/s, and not at zero. How well it ranks similar crystals hasn't been tested.", "Spin–orbit coupling is left out, which can move the gradients at and beside Sb. In our tests it moved some heavy elements' by next to nothing, and Bi's in Bi₂Se₃ by over half."], "values": {"sites": {"Sb1": {"isomer_shift_mm_per_s": 1.96, "quadrupole_coupling_mm_per_s": 2.49, "Vzz_1e21_V_per_m2": -5.69, "asymmetry": 0.35, "Vzz_axis": "along a"}, "Sb2": {"isomer_shift_mm_per_s": 2.01, "quadrupole_coupling_mm_per_s": 1.54, "Vzz_1e21_V_per_m2": -3.51, "asymmetry": 0.23, "Vzz_axis": "at 66° to its shortest bond (to Ni)"}}, "mean_isomer_shift_mm_per_s": 1.99}, "structure": {"cell": {"a": 4.066, "b": 12.865, "c": 12.598}, "sites": [["Ba", "4c", 0, 0.1806, 0.25], ["Ni", "4a", 0, 0, 0], ["Ni", "8f", 0, 0.1808, 0.5712], ["Ni", "8f", 0, 0.4609, 0.1443], ["Sb", "4c", 0, 0.9053, 0.25], ["Sb", "8f", 0, 0.3726, 0.5352]], "relaxed_in": "r²SCAN", "starting_structure": "a calculated one from the Alexandria database"}, "ground_state": {"method": "r²SCAN", "program": "dft", "energy_above_hull_meV_per_atom": 12, "magnetic_order": "none"}, "notes_on_the_results": {"notes": ["By Löwdin's projections, Sb1's valence shell holds 1.56 s and 3.71 p electrons, of which the p orbital along the axis of Vzz holds 1.26 electrons, and the two across it 1.22 each on average; Sb2's valence shell holds 1.58 s and 3.73 p electrons, of which the p orbital along the axis of Vzz holds 1.26 electrons, and the two across it 1.23 each on average. These counts move charge from anions to cations, so they compare only between sites with like neighbours, and to about 0.03 electron. In our tests an imbalance of under 0.2 electron followed the gradient poorly. In a few test crystals an s electron was worth about −19 mm/s of shift, and a p electron +1."]}, "run_times": {"this_property": ["r²SCAN single point with electric field gradients, 2 runs (18 atoms): 36 s (640 k-points) and 48 s (288 k-points) on 16 vCPUs.", "r²SCAN single point (18 atoms, 288 k-points): 61 s on 16 vCPUs (Intel Xeon).", "Together these used 39 vCPU-minutes."]}}